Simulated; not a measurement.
{"formula": "Ti4ZnSbN2", "space_group": "P-6m2", "property": "Mössbauer parameters", "of": {"nucleus": "121Sb"}, "method": {"name": "r²SCAN", "program": "dft", "known_error": "In our tests its isomer shifts missed 16 measured ones by 0.5 mm/s on average, and its quadrupole couplings missed 83 measured ones of various elements, three of them Sb's, by 10% in the median."}, "notes": ["The parameters are for atoms at rest. Velocities are for the γ ray of 37.13 keV. The coupling is eQVzz, for the ground level's tabulated quadrupole moment Q of −543 mb (Stone, IAEA, INDC(NDS)-0833, 2021).", "The isomer shift is against InSb, from the density at the nucleus by a straight line that is fitted to the measured shifts of 16 sites. In our tests that line put InSb itself at +0.47 mm/s, and not at zero. How well it ranks similar crystals hasn't been tested.", "Spin–orbit coupling is left out, which can move the gradients at and beside Sb. In our tests it moved some heavy elements' by next to nothing, and Bi's in Bi₂Se₃ by over half."], "values": {"sites": {"Sb": {"isomer_shift_mm_per_s": 0.2, "quadrupole_coupling_mm_per_s": 9.35, "Vzz_1e21_V_per_m2": -21.3, "asymmetry": 0, "Vzz_axis": "along c"}}}, "structure": {"cell": {"a": 3.12, "c": 13.065}, "sites": [["Ti", "2g", 0, 0, 0.332], ["Ti", "2h", "1/3", "2/3", 0.1666], ["Zn", "1a", 0, 0, 0], ["Sb", "1d", "1/3", "2/3", 0.5], ["N", "2i", "2/3", "1/3", 0.2472]], "relaxed_in": "r²SCAN", "starting_structure": "a calculated one from the Open Quantum Materials Database"}, "ground_state": {"method": "r²SCAN", "program": "dft", "energy_above_hull_meV_per_atom": 135, "magnetic_order": "none"}, "notes_on_the_results": {"notes": ["By Löwdin's projections, Sb's valence shell holds 1.60 s and 3.62 p electrons, of which the p orbital along the axis of Vzz holds 1.38 electrons, and the two across it 1.12 each on average. These counts move charge from anions to cations, so they compare only between sites with like neighbours, and to about 0.03 electron. In our tests such counts followed large changes of a gradient, but not always those of about 10%. In a few test crystals an s electron was worth about −19 mm/s of shift, and a p electron +1."]}, "run_times": {"this_property": ["r²SCAN single point with electric field gradients (8 atoms, 4,732 k-points): 17 s on 16 vCPUs (AMD EPYC).", "r²SCAN single point with electric field gradients (8 atoms, 2,000 k-points): 22 s on 4 vCPUs (AMD EPYC).", "r²SCAN single point (8 atoms, 1,024 k-points): 17 s on 4 vCPUs (AMD EPYC).", "Together these used 7.1 vCPU-minutes."]}}